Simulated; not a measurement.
{"material": "amorphous SiO₂/largely crystalline HfO₂ with an oxide layer of 50% Al and 50% Ba", "family": "dipole layers between amorphous silica and largely crystalline hafnia", "design": {"dopant": "Ba", "codopant": "Al", "share": 50}, "added_cations_1e14_per_cm2": {"Al": 3.63, "Ba": 3.63}, "method": "Learned potentials made this structure. NEP89 quenched the two films, and PET-MAD relaxed them, and then, with every mass set to 25 u, melted the middle of the stack at 5000 K, held it at 3200 K for 4.5 ps, cooled it to 1400 K in 9 ps and then to 100 K, and relaxed it. r²SCAN at 500 eV (PAW, Γ point, dipole correction) then relaxed it for up to 12 steps, towards 0.12 eV/Å. Atoms tagged 0 stayed where the potentials put them, and those tagged 2 moved as one body. The undoped stacks' and crystalline oxides' values were calculated beforehand in the DFT code, with the same PAW files. A threshold shift is the vacuum step of a blank, which is the same stack with a layer of HfO₂, less this stack's.", "check_against_measurements": "This method missed its check: for six elements, differences between mean shifts were 0.32 V off, where 0.25 was allowed and predicting no change gives 0.44. That supports a large change's direction, and not its size. The other quantities are unchecked. Measured with Al alone, in other stacks: +40 mV for each 10¹⁴/cm² (Suarez-Segovia et al., IEEE Electron Device Letters), and +0.12 V for 0.56 nm of its oxide (Zheng et al., IEEE Transactions on Electron Devices, 2022). No measured shift was compared for Ba.", "limits": "There is no silicon channel, gate metal or fixed charge, and the layer was put at the interface by hand. The potentials have no explicit long-range electrostatics. PET-MAD's energies favour large dipoles more than r²SCAN's do, so it probably exaggerates differences between layers. The slab's free faces can set its gap. The melt's height is fixed by an assumed volume for each oxide, which the added thickness mostly repeats.", "note": "This is one small glass. Its step scatters from glass to glass by 0.6 to 1.2 V, depending on the layer, so only the mean of many is a prediction. A state's shares are as the DFT code divides it among the atoms, and another division would give other shares.", "zero_of_the_shifts": "The blank only adds HfO₂ to HfO₂, which should shift nothing, yet its vacuum step lies 0.26 ± 0.05 V from that of the stack with no layer, for an unknown cause. So the zero of these shifts is unsure by about that much, and those from the blank were mostly more negative than the measured ones.", "threshold_shift_of_all_cells_V": {"mean": -0.695, "standard_error": 0.081, "cells": 128, "mean_from_the_stack_with_no_layer": -0.43}, "r2SCAN": {"vacuum_step_hafnia_less_silica_eV": 1.679, "slab_gap_eV": 2.588, "highest_filled_state_shares": {"O": 0.96, "Si": 0.0, "Hf": 0.04, "Ba": 0.0, "Al": 0.0}, "lowest_empty_state_shares": {"O": 0.71, "Si": 0.23, "Hf": 0.0, "Ba": 0.05, "Al": 0.01}, "threshold_shift_V": -3.18, "largest_force_left_eV_per_angstrom": 0.063, "dopants": {"Al": {"effective_coordination_number": 3.73, "oxygen_bond_angstrom": 1.755, "share_of_its_oxygens_on_Si": 0.62, "share_of_its_oxygens_on_Hf": 0.23}, "Ba": {"effective_coordination_number": 5.43, "oxygen_bond_angstrom": 2.707, "share_of_its_oxygens_on_Si": 0.5, "share_of_its_oxygens_on_Hf": 0.5}}, "Si_O_Si_bridges": 42, "oxygens_on_one_Si": 12, "O_O_bonds": 0}, "structure_from_the_learned_potentials": {"cell_angstrom": [10.5, 10.5, 29.0], "elements": "O Si O O O O Si O O O Si O O O Si O O Si O Si O Si O O O Si O Si Si O Si Si O O O O Si O O O O O Si O O O O O Si Si Si Si O O O O O O O O Si O O Si Si Si O O Si O Si O O Hf O Hf Hf Hf Hf O Hf O Hf Hf O O Hf O Hf O Hf O Hf O O Hf O O O Hf O Hf O O O O O O O O O O Hf O O O O O O O O O O O Hf Hf Hf O Hf O O Hf O O O O Hf O Hf O Hf O O O Ba O Ba O O O O Ba Al Al O O Al O O Al Ba O", "tags": "010100001001101001000101011101000010001111011110110101011011111010010011112211221221121212112222111112212221122121222111122212211112121112222121111111111111111111", "positions_angstrom": [[2.121, 7.28, 5.131], [6.312, 8.534, 9.853], [10.264, 1.556, 7.866], [4.048, 4.992, 13.603], [2.691, 8.242, 7.62], [8.355, 8.876, 6.686], [4.831, 10.38, 6.015], [0.05, 10.174, 5.905], [5.975, 2.509, 13.319], [6.27, 8.581, 8.253], [0.687, 0.964, 6.642], [2.844, 9.978, 11.76], [1.491, 2.64, 9.786], [10.127, 7.461, 5.502], [0.043, 8.321, 13.427], [0.096, 8.623, 7.918], [5.405, 4.219, 6.281], [6.119, 5.539, 9.895], [1.073, 3.748, 7.471], [0.381, 2.865, 8.625], [3.674, 9.359, 5.436], [8.261, 3.649, 10.44], [3.021, 3.514, 5.608], [7.551, 9.345, 10.565], [0.8, 4.905, 5.147], [3.994, 4.973, 12.046], [8.296, 5.718, 16.284], [6.559, 1.678, 12.069], [0.868, 6.426, 5.715], [10.068, 7.513, 14.682], [1.425, 3.586, 5.895], [3.498, 0.993, 8.237], [4.831, 1.484, 5.541], [4.603, 10.494, 7.607], [9.326, 9.061, 12.545], [6.742, 6.724, 6.524], [9.913, 8.779, 6.456], [4.023, 2.496, 7.839], [3.325, 0.741, 9.78], [0.893, 4.974, 11.285], [6.64, 8.692, 12.945], [7.478, 4.74, 9.568], [6.857, 8.356, 6.767], [3.132, 6.268, 11.435], [1.14, 9.488, 13.74], [9.576, 3.304, 9.505], [6.515, 7.028, 10.34], [1.055, 6.288, 7.333], [1.576, 6.525, 11.212], [5.803, 8.695, 16.93], [1.317, 7.613, 8.223], [5.642, 9.117, 14.19], [0.813, 2.128, 5.492], [5.903, 0.142, 14.526], [2.126, 0.716, 7.385], [5.355, 4.903, 11.158], [0.672, 2.733, 12.263], [6.137, 9.443, 5.771], [8.714, 4.215, 11.863], [1.333, 7.273, 9.794], [4.14, 10.379, 10.899], [10.277, 4.714, 14.288], [3.184, 3.626, 11.494], [5.452, 5.758, 6.894], [7.788, 9.518, 12.184], [3.242, 7.932, 6.103], [4.287, 6.706, 6.287], [4.864, 9.073, 10.318], [4.372, 2.923, 6.296], [5.309, 5.519, 8.501], [1.65, 3.453, 11.197], [0.768, 7.354, 12.305], [4.402, 4.424, 20.176], [8.087, 5.671, 18.34], [2.622, 3.347, 21.848], [4.373, 4.761, 22.334], [4.301, 5.705, 18.422], [9.669, 3.091, 19.758], [4.372, 10.008, 22.347], [6.127, 5.873, 22.054], [6.018, 8.384, 19.788], [9.621, 3.343, 21.852], [0.872, 4.759, 22.334], [2.646, 8.418, 19.73], [2.563, 4.396, 18.284], [2.622, 0.621, 22.051], [9.586, 8.31, 19.732], [4.371, 8.634, 23.819], [0.846, 0.442, 18.603], [7.868, 3.386, 23.807], [4.396, 1.086, 17.653], [0.864, 4.482, 20.233], [9.623, 2.092, 23.436], [2.622, 8.595, 21.864], [4.369, 3.389, 23.805], [0.874, 10.007, 22.347], [5.61, 7.372, 17.846], [9.701, 4.428, 18.278], [4.536, 9.703, 16.845], [0.878, 5.792, 18.583], [6.846, 9.456, 17.898], [7.874, 4.759, 22.337], [0.872, 6.193, 23.865], [7.834, 9.762, 20.244], [4.373, 0.95, 23.864], [6.12, 3.349, 21.85], [6.12, 8.596, 21.864], [2.436, 1.699, 17.886], [7.915, 4.486, 20.156], [0.873, 0.949, 23.866], [0.875, 3.388, 23.805], [0.924, 1.946, 20.008], [2.623, 7.34, 23.443], [0.867, 7.278, 20.049], [7.878, 6.193, 23.867], [9.622, 0.616, 22.056], [6.125, 0.621, 22.053], [2.622, 6.928, 18.317], [0.86, 5.803, 16.491], [9.654, 1.695, 18.164], [9.655, 9.725, 18.303], [9.624, 5.871, 22.049], [9.621, 8.592, 21.862], [4.372, 6.194, 23.863], [6.178, 3.15, 19.668], [7.871, 10.006, 22.349], [6.123, 2.097, 23.434], [7.726, 7.211, 19.719], [2.638, 3.05, 19.727], [7.904, 1.983, 20.065], [4.064, 8.837, 13.91], [2.623, 2.098, 23.433], [0.883, 9.791, 20.274], [2.621, 5.873, 22.049], [9.701, 6.964, 18.228], [2.16, 9.506, 18.079], [8.015, 0.544, 18.642], [7.873, 0.948, 23.869], [9.624, 7.339, 23.443], [0.873, 8.634, 23.819], [6.124, 7.342, 23.445], [4.404, 9.71, 20.099], [7.868, 8.633, 23.82], [4.082, 5.585, 16.438], [2.555, 7.722, 15.962], [6.144, 8.172, 15.425], [6.099, 4.819, 15.236], [4.429, 7.153, 20.022], [4.629, 2.259, 16.033], [7.778, 0.618, 12.454], [6.366, 1.657, 18.075], [2.313, 3.738, 15.704], [4.881, 1.55, 14.442], [2.83, 10.038, 13.514], [4.392, 2.016, 19.518], [5.284, 0.799, 11.54], [10.175, 4.181, 12.72], [3.238, 1.123, 14.002], [6.199, 4.624, 18.198], [9.883, 5.929, 15.538], [0.46, 0.223, 11.081], [7.229, 2.432, 10.774]]}, "structure_after_r2SCAN": {"cell_angstrom": [10.5, 10.5, 29.0], "elements": "O Si O O O O Si O O O Si O O O Si O O Si O Si O Si O O O Si O Si Si O Si Si O O O O Si O O O O O Si O O O O O Si Si Si Si O O O O O O O O Si O O Si Si Si O O Si O Si O O Hf O Hf Hf Hf Hf O Hf O Hf Hf O O Hf O Hf O Hf O Hf O O Hf O O O Hf O Hf O O O O O O O O O O Hf O O O O O O O O O O O Hf Hf Hf O Hf O O Hf O O O O Hf O Hf O Hf O O O Ba O Ba O O O O Ba Al Al O O Al O O Al Ba O", "tags": "010100001001101001000101011101000010001111011110110101011011111010010011112211221221121212112222111112212221122121222111122212211112121112222121111111111111111111", "positions_angstrom": [[2.121, 7.28, 5.131], [6.375, 8.498, 9.867], [10.264, 1.556, 7.866], [4.249, 4.868, 13.631], [2.691, 8.242, 7.62], [8.355, 8.876, 6.686], [4.831, 10.38, 6.015], [0.05, 10.174, 5.905], [6.213, 2.41, 13.405], [6.27, 8.581, 8.253], [0.687, 0.964, 6.642], [3.035, 10.044, 11.847], [1.523, 2.639, 9.763], [10.127, 7.461, 5.502], [0.244, 8.279, 13.488], [0.096, 8.623, 7.918], [5.405, 4.219, 6.281], [6.136, 5.486, 9.891], [1.073, 3.748, 7.471], [0.381, 2.865, 8.625], [3.674, 9.359, 5.436], [8.355, 3.725, 10.478], [3.021, 3.514, 5.608], [7.68, 9.212, 10.561], [0.8, 4.905, 5.147], [4.1, 4.882, 12.087], [8.621, 5.661, 16.396], [6.747, 1.623, 12.117], [0.868, 6.426, 5.715], [10.338, 7.479, 14.765], [1.425, 3.586, 5.895], [3.498, 0.993, 8.237], [4.831, 1.484, 5.541], [4.603, 10.494, 7.607], [9.485, 8.964, 12.589], [6.742, 6.724, 6.524], [9.913, 8.779, 6.456], [4.023, 2.496, 7.839], [3.394, 0.731, 9.784], [0.997, 4.997, 11.228], [6.802, 8.572, 12.947], [7.497, 4.706, 9.535], [6.857, 8.356, 6.767], [3.264, 6.205, 11.46], [1.322, 9.486, 13.736], [9.627, 3.376, 9.495], [6.501, 6.978, 10.33], [1.055, 6.288, 7.333], [1.722, 6.517, 11.21], [6.214, 8.623, 17.009], [1.317, 7.613, 8.223], [5.868, 9.006, 14.251], [0.813, 2.128, 5.492], [6.173, 0.039, 14.5], [2.126, 0.716, 7.385], [5.412, 4.776, 11.123], [0.692, 2.777, 12.235], [6.137, 9.443, 5.771], [8.843, 4.419, 11.833], [1.442, 7.27, 9.788], [4.274, 10.432, 10.916], [10.475, 4.74, 14.314], [3.224, 3.574, 11.52], [5.452, 5.758, 6.894], [7.944, 9.395, 12.186], [3.242, 7.932, 6.103], [4.287, 6.706, 6.287], [4.963, 9.103, 10.343], [4.372, 2.923, 6.296], [5.309, 5.519, 8.501], [1.697, 3.467, 11.17], [0.951, 7.345, 12.324], [4.803, 4.372, 20.273], [8.468, 5.609, 18.469], [3.036, 3.286, 21.959], [4.786, 4.7, 22.445], [4.686, 5.651, 18.548], [10.059, 3.03, 19.877], [4.786, 9.947, 22.458], [6.54, 5.812, 22.165], [6.426, 8.325, 19.9], [10.035, 3.282, 21.963], [1.286, 4.697, 22.445], [3.054, 8.37, 19.847], [2.955, 4.365, 18.397], [3.036, 0.56, 22.162], [9.982, 8.255, 19.844], [4.785, 8.573, 23.93], [1.25, 0.4, 18.737], [8.282, 3.324, 23.918], [4.752, 0.978, 17.837], [1.267, 4.424, 20.331], [10.037, 2.031, 23.547], [3.035, 8.534, 21.975], [4.783, 3.328, 23.916], [1.287, 9.946, 22.458], [5.998, 7.317, 17.936], [10.092, 4.371, 18.388], [4.961, 9.646, 16.918], [1.258, 5.738, 18.702], [7.324, 9.369, 17.902], [8.288, 4.698, 22.448], [1.286, 6.132, 23.976], [8.236, 9.696, 20.328], [4.787, 0.889, 23.975], [6.533, 3.288, 21.961], [6.534, 8.535, 21.975], [2.818, 1.683, 17.996], [8.307, 4.419, 20.25], [1.287, 0.888, 23.977], [1.289, 3.326, 23.916], [1.322, 1.887, 20.137], [3.036, 7.279, 23.554], [1.262, 7.217, 20.144], [8.292, 6.132, 23.979], [10.036, 0.555, 22.167], [6.538, 0.56, 22.165], [3.011, 6.889, 18.428], [1.2, 5.754, 16.556], [10.052, 1.639, 18.28], [10.087, 9.665, 18.41], [10.038, 5.81, 22.161], [10.034, 8.531, 21.974], [4.786, 6.133, 23.974], [6.569, 3.079, 19.789], [8.285, 9.945, 22.46], [6.537, 2.036, 23.546], [8.115, 7.146, 19.826], [3.024, 3.01, 19.854], [8.299, 1.918, 20.163], [4.282, 8.756, 13.97], [3.037, 2.036, 23.544], [1.308, 9.722, 20.374], [3.035, 5.812, 22.16], [10.08, 6.907, 18.336], [2.618, 9.503, 18.19], [8.415, 0.48, 18.738], [8.287, 0.886, 23.98], [10.038, 7.278, 23.554], [1.286, 8.573, 23.93], [6.538, 7.281, 23.556], [4.831, 9.668, 20.142], [8.282, 8.572, 23.932], [4.435, 5.539, 16.536], [2.881, 7.703, 16.132], [6.437, 8.082, 15.467], [6.413, 4.727, 15.4], [4.838, 7.095, 20.126], [4.995, 2.146, 16.168], [7.951, 0.507, 12.399], [6.726, 1.558, 18.21], [2.684, 3.674, 15.88], [5.161, 1.448, 14.582], [3.063, 9.982, 13.601], [4.769, 1.961, 19.66], [5.455, 0.858, 11.464], [10.27, 4.255, 12.75], [3.51, 1.04, 14.137], [6.577, 4.554, 18.29], [10.195, 5.893, 15.655], [0.578, 0.279, 11.369], [7.452, 2.448, 10.887]]}, "run_times": ["melt and quench of 2 cells with the learned potential PET-MAD, 64 runs (162 atoms): 2,515 to 5,271 s each on 4 vCPUs (AMD EPYC, Intel Xeon).", "r²SCAN relaxation, 128 runs (162 atoms): 84 to 915 s each on 16 vCPUs (AMD EPYC, Intel Xeon).", "HSE06 single point, 4 runs (162 atoms): 379 to 1,149 s each on 16 vCPUs (AMD EPYC, Intel Xeon)."]}